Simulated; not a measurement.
{"formula": "Ni2CoNpO8", "space_group": "Cmmm", "property": "relaxed structure and formation energy", "method": {"name": "r²SCAN+U (U = 2.4 eV on Ni and 2.3 eV on Co)", "program": "dft", "known_error": "On oxides and halides with a U in our tests, it missed measured formation enthalpies by 0.03 eV per atom and volumes by 1% on average."}, "notes": ["A learned potential took the relaxation's first steps, and DFT finished it. No distortion of lower symmetry was looked for, except any that an order of spins or orbitals brings, so the crystal may be unstable against one.", "The values with spin–orbit coupling rest on a further run, with no atom moved and the spins started along c. All the others leave it out. With Pa to Cm we haven't tested the coupling's effect on the formation energy against measurement, and it can differ much between functionals and between programs.", "The hull is built from a list of measured and predicted phases of these elements, in the same method. Most of those were relaxed by a learned potential and then loosely by DFT, which in a few left the potential's cell as it was.", "The energies of the metals with a U, and of O₂, F₂ and Cl₂, each have a shift that is fitted to measured formation enthalpies.", "The states at the Fermi level are averaged over about 0.1 eV.", "A label such as O1 counts that element's sites, in the structure's order.", "Our list of phases has no other structure of this formula, so none was compared.", "Neptunium has no stable isotope, so this crystal is radioactive.", "r²SCAN+U can choose the wrong magnetic order, or give one to a crystal that really has none."], "caution": "Some of these results are doubtful; see the notes after them.", "structure": {"cell": {"a": 6.352, "b": 6.577, "c": 6.03}, "sites": [["Ni", "4k", 0, 0, 0.2355], ["Co", "2b", 0.5, 0, 0], ["Np", "2c", 0.5, 0, 0.5], ["O", "4g", 0.2093, 0, 0], ["O", "4h", 0.1888, 0, 0.5], ["O", "8n", 0, 0.3093, 0.2375]], "relaxed_in": "r²SCAN+U (U = 2.4 eV on Ni and 2.3 eV on Co)", "before_relaxation": {"source": "a calculated one from the Alexandria database", "space_group": "Cmmm", "cell": {"a": 6.414, "b": 6.732, "c": 6.057}, "sites": [["Ni", "4k", 0, 0, 0.2365], ["Co", "2b", 0.5, 0, 0], ["Np", "2c", 0.5, 0, 0.5], ["O", "4g", 0.2109, 0, 0], ["O", "4h", 0.1897, 0, 0.5], ["O", "8n", 0, 0.3115, 0.2386]]}}, "values": {"formation_energy_eV_per_atom": -1.576, "energy_above_hull_meV_per_atom": 131, "band_gap_eV": 0.0, "states_at_fermi_level_per_eV_per_atom": 0.23, "unenhanced_sommerfeld_coefficient_mJ_per_K2_per_mol_of_atoms": 0.55, "density_g_per_cm3": 7.14, "volume_Å3_per_atom": 10.5, "magnetic_order": "ferromagnetic", "kind_of_order_is_decided_in_this_method": true, "net_moment_μB_per_formula_unit": 4.36, "formation_energy_with_spin_orbit_eV_per_atom": -1.611, "band_gap_with_spin_orbit_eV": 0.0, "states_at_fermi_level_with_spin_orbit_per_eV_per_atom": 0.25, "dimensions_of_bonding": 3, "is_polar": false, "nearest_neighbours_Å": {"Co–O": 1.85, "Ni–O": 1.94, "Np–O": 1.98}, "neighbours": {"Ni": "6 O (2 at 1.94, 2 at 2.00 and 2 at 2.03 Å) [NiO₆ octahedron, angles 74 to 100°]", "Co": "6 O (2 at 1.85 and 4 at 1.90 Å) [CoO₆ octahedron, angles 82 to 98°]", "Np": "6 O (2 at 1.98 and 4 at 2.02 Å) [NpO₆ octahedron, angles 77 to 103°]", "O1": "1 Co at 1.85 Å and 2 Ni at 1.94 Å", "O2": "1 Np at 1.98 Å and 2 Ni at 2.00 Å", "O3": "1 Co at 1.90 Å, 1 Np at 2.02 Å and 1 Ni at 2.03 Å"}, "shortest_distances_of_other_pairs_Å": {"Ni–Ni": 2.84, "Co–Np": 3.01, "Ni–Co": 3.48, "Ni–Np": 3.55}, "lowest_mixture_of_other_formulas": [{"formula": "NiNpO4", "space_group": "P2_1/c", "share_of_atoms": 0.5, "formation_energy_eV_per_atom": -2.489, "structure_is_from": "Alexandria"}, {"formula": "Co3O4", "space_group": "Fd-3m", "share_of_atoms": 0.194, "formation_energy_eV_per_atom": -1.309, "structure_is_from": "the Materials Project"}, {"formula": "Ni7O8", "space_group": "Fm-3m", "share_of_atoms": 0.179, "formation_energy_eV_per_atom": -1.166, "structure_is_from": "our own calculations"}, {"formula": "O2", "share_of_atoms": 0.127}], "energy_above_that_mixture_meV_per_atom": 131}, "notes_on_the_results": {"notes": ["Through its 6 O, Ni shares edges with 2 Ni, and corners with 4 Co and 4 Np. Through its 6 O, Co shares edges with 2 Np, and corners with 8 Ni. Through its 6 O, Np shares edges with 2 Co, and corners with 8 Ni.", "The formation energy is relative to Ni's fitted energy, Co's fitted energy, α-Np and O₂'s fitted energy.", "Occupations of the d shells' natural orbitals, out of 1 for each spin, with U = 2.3 eV on Co and 2.4 eV on Ni: Ni, majority 1.00, 0.99 × 2, 0.96, 0.90 and minority 0.99, 0.97, 0.96, 0.22, 0.18; Co, majority 0.99, 0.97 × 2, 0.46, 0.45 and minority 0.99, 0.98, 0.69, 0.35 × 2.", "The electrons with a U may settle in several states, and this is the lowest that a search found in this cell.", "The crystal comes out as a metal with its U, which suits insulators: a U favours moments, and an order of charges or orbitals that would open a gap can be missed."]}, "run_times": {"relaxation_and_ground_state": ["The learned potential PET-OMat, first guess at the structure, which DFT may not use (12 atoms): 12 s on 4 vCPUs (AMD EPYC).", "r²SCAN+U single point, 21 runs (12 atoms): from 8 s (36 k-points, spin-polarised, light settings) to 33 s (150 k-points, spin-polarised, light settings) on 4 vCPUs (AMD EPYC), summing to 6.3 min.", "r²SCAN+U single point, 20 runs (spin-polarised): from 12 s (24 atoms, 75 k-points, light settings) to 35 s (24 atoms, 96 k-points, light settings) on 16 vCPUs (AMD EPYC), summing to 7.0 min.", "r²SCAN+U search for the lowest filling of the orbitals, 3 runs (12 atoms, spin-polarised, light settings): from 12 s (32 k-points) to 2.6 min (3×3×3 k-mesh) on 4 vCPUs (AMD EPYC), summing to 4.5 min.", "r²SCAN+U relaxation, 6 runs: from 55 s (12 atoms, 300 k-points, spin-polarised, 7 steps) to 99 s (24 atoms, 144 k-points, spin-polarised, 8 steps) on 16 vCPUs (AMD EPYC), summing to 8.1 min.", "r²SCAN+U single point with band energies, 2 runs (12 atoms, 720 k-points, spin-polarised): 37 s (bands at 272 k-points) and 37 s (bands at 8 k-points) on 16 vCPUs (AMD EPYC).", "r²SCAN+U single point with density of states (12 atoms, 245 k-points, 1,960-point k-mesh for the density of states, spin-polarised): 21 s on 16 vCPUs (AMD EPYC).", "r²SCAN+U+SOC single point with density of states (12 atoms, 245 k-points, 1,960-point k-mesh for the density of states): 2.2 min on 16 vCPUs (AMD EPYC).", "Together these used 5.8 vCPU-hours."]}}